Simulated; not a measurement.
{"formula": "C28H29NO5", "space_group": "P1", "property": "Bader charges", "method": {"name": "r²SCAN+rVV10, with Bader's analysis of the density", "program": "our DFT code", "known_error": "In our tests on over 100 crystals, our DFT code's and VASP's mean charges of an element differed by 0.01 e in the median, and by about 0.3 e at most, in perchlorates, where our DFT code's match a calculation with all the electrons."}, "notes": ["Sites are numbered by element in the order of the structure's list, and are given only where an element's atoms differ by 0.05 e or more.", "A Bader charge is not an oxidation state: in a salt it's usually smaller, and in an alloy it also counts how the atoms share the space.", "Our own script averages the atoms' charges, and gives any maximum of the density on a bond between two like atoms of a non-metal or metalloid to those atoms.", "The remaining notes are on the crystal's structure and ground state.", "In a crystal of molecules, the gap in r²SCAN+rVV10 was typically 35 to 45% narrower than by G₀W₀ in our tests."], "values": {"mean_charges_e": {"C": 0.2, "H": 0.05, "O": -1.17, "N": -1.25}, "charges_of_unlike_sites_e": {"C1": 0.45, "C2": -0.08, "C3": 1.64, "C4": -0.01, "C5": -0.06, "C6": 0.42, "C7": -0.05, "C8": -0.05, "C9": -0.05, "C10": 1.65, "C11": -0.02, "C12": -0.05, "C13": 0.41, "C14": -0.05, "C15": 0.43, "C16": -0.02, "C17": -0.05, "C18": -0.05, "C19": -0.05, "C20": -0.05, "C21": 0.03, "C22": 0.0, "C23": 0.47, "C24": -0.04, "C25": -0.06, "C26": 0.41, "C27": 0.01, "C28": 0.38, "H1": 0.1, "H2": 0.09, "H3": 0.06, "H4": 0.03, "H5": 0.03, "H6": 0.04, "H7": 0.09, "H8": 0.04, "H9": 0.07, "H10": 0.02, "H11": 0.01, "H12": 0.06, "H13": 0.04, "H14": 0.03, "H15": 0.08, "H16": 0.01, "H17": 0.06, "H18": 0.04, "H19": 0.07, "H20": 0.06, "H21": 0.03, "H22": 0.04, "H23": 0.04, "H24": 0.09, "H25": 0.05, "H26": 0.07, "H27": 0.05, "H28": 0.04, "H29": 0.05, "O1": -1.15, "O2": -1.15, "O3": -1.23, "O4": -1.07, "O5": -1.24}, "mean_basin_volumes_Å3": {"C": 9.3, "H": 6.5, "O": 14.8, "N": 10.5}}, "structure": {"cell": {"a": 7.778, "b": 7.864, "c": 10.815, "alpha": 74.12, "beta": 74.99, "gamma": 62.08}, "sites": [["C", "1a", 0, 0, 0], ["C", "1a", 0.0009, 0.8338, 0.8576], ["C", "1a", 0.057, 0.4991, 0.0689], ["C", "1a", 0.0635, 0.8202, 0.1119], ["C", "1a", 0.0977, 0.9274, 0.8725], ["C", "1a", 0.1044, 0.8395, 0.4003], ["C", "1a", 0.1357, 0.0027, 0.3258], ["C", "1a", 0.2029, 0.7355, 0.5085], ["C", "1a", 0.2579, 0.0602, 0.3603], ["C", "1a", 0.2791, 0.7274, 0.1171], ["C", "1a", 0.294, 0.3074, 0.8228], ["C", "1a", 0.3249, 0.7947, 0.5413], ["C", "1a", 0.3401, 0.2695, 0.9579], ["C", "1a", 0.353, 0.958, 0.4683], ["C", "1a", 0.5407, 0.4701, 0.2202], ["C", "1a", 0.5653, 0.327, 0.3467], ["C", "1a", 0.6631, 0.7269, 0.7546], ["C", "1a", 0.6611, 0.5481, 0.8175], ["C", "1a", 0.7666, 0.7462, 0.6295], ["C", "1a", 0.7663, 0.387, 0.7554], ["C", "1a", 0.8161, 0.7453, 0.2255], ["C", "1a", 0.8461, 0.5799, 0.3431], ["C", "1a", 0.8462, 0.8468, 0.977], ["C", "1a", 0.8708, 0.5856, 0.5667], ["C", "1a", 0.8721, 0.4052, 0.6315], ["C", "1a", 0.912, 0.8673, 0.2433], ["C", "1a", 0.9553, 0.7037, 0.0952], ["C", "1a", 0.9688, 0.5991, 0.4263], ["H", "1a", 0.004, 0.13, 0.0139], ["H", "1a", 0.0328, 0.7513, 0.7829], ["H", "1a", 0.0653, 0.0857, 0.2406], ["H", "1a", 0.1177, 0.479, 0.4199], ["H", "1a", 0.1367, 0.3579, 0.8237], ["H", "1a", 0.1828, 0.6086, 0.5672], ["H", "1a", 0.228, 0.9384, 0.8128], ["H", "1a", 0.2787, 0.1869, 0.3004], ["H", "1a", 0.2948, 0.161, 0.0248], ["H", "1a", 0.3416, 0.4164, 0.7587], ["H", "1a", 0.3732, 0.1727, 0.7825], ["H", "1a", 0.4004, 0.7117, 0.6248], ["H", "1a", 0.4487, 0.0023, 0.4955], ["H", "1a", 0.4773, 0.4011, 0.4287], ["H", "1a", 0.4955, 0.2242, 0.9574], ["H", "1a", 0.5229, 0.2129, 0.3472], ["H", "1a", 0.5863, 0.5828, 0.2167], ["H", "1a", 0.5824, 0.8518, 0.8036], ["H", "1a", 0.5779, 0.5357, 0.9141], ["H", "1a", 0.6238, 0.399, 0.1361], ["H", "1a", 0.7196, 0.2574, 0.36], ["H", "1a", 0.6615, 0.8276, 0.2131], ["H", "1a", 0.7032, 0.5964, 0.4004], ["H", "1a", 0.7141, 0.8334, 0.9745], ["H", "1a", 0.7664, 0.8864, 0.58], ["H", "1a", 0.7674, 0.2468, 0.8042], ["H", "1a", 0.8216, 0.0246, 0.2333], ["H", "1a", 0.9177, 0.4357, 0.3163], ["H", "1a", 0.9548, 0.2785, 0.5837], ["O", "1a", 0.2415, 0.4515, 0.0085], ["O", "1a", 0.3332, 0.5651, 0.2072], ["O", "1a", 0.3919, 0.7943, 0.0486], ["O", "1a", 0.7997, 0.0319, 0.0063], ["O", "1a", 0.9734, 0.3932, 0.0946], ["N", "1a", 0.98, 0.785, 0.3669]], "relaxed_in": "r²SCAN+rVV10", "starting_structure": "a measured one from the Crystallography Open Database"}, "ground_state": {"method": "r²SCAN+rVV10", "program": "our DFT code", "energy_above_hull_meV_per_atom": 205, "magnetic_order": "none"}, "notes_on_the_results": {"notes": ["The basins leave out 4% of the cell, where the density is under 0.001 electrons per bohr³.", "The remaining notes are on the crystal's structure and ground state.", "Its volume ends 6% smaller than in the measured structure from which it began. The calculation leaves out thermal and zero-point expansion."]}, "run_times": {"this_property": ["Our DFT code, r²SCAN+rVV10 single point with Bader charges (63 atoms, 80 k-points): 97 s on 16 vCPUs (Intel Xeon)."]}}